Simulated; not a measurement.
{"series": "Nb through openings in monolayer 1H-MoTe₂", "what_changes": "the opening", "about": "These values are gathered from the members' own records, and the series may have further members that aren't given here. A pair of members is compared in the methods that have both. The methods disagree on it if two put it in opposite orders, each by more than any stated margin, and it's otherwise too close to tell if one is within that margin. Signs are counted likewise. A percentage is null where the mean size is within the margin. Agreement between methods doesn't show that they're right.", "quantities": [{"quantity": "the barrier for one neutral atom to pass through, from where it lands on the upper face (0 where it falls into the opening; a low one can hide a deep trap, as it leaves out the energy to get away), in eV", "methods_and_checks": ["Plane-wave PAW DFT in our DFT code, on a neutral, free-standing sheet. r²SCAN+rVV10 (in TaS₂ and NbS₂, rev-vdW-DF2) relaxed the minima and paths, which the learned potential PET-MAD-S 1.6 proposed, and the other functionals are single points at its structures. The barriers are unchecked, as we found no measured one for a metal's passage through a known opening. Against related measurements, mostly on supported sheets or bulk crystals, r²SCAN+rVV10 missed two of our marks. Taking a top under the free atom's energy plus 0.3 eV as passable, it gave 4 of 5 reported outcomes (3 of them inferred with DFT's help), but not the only one that was blocked, Au at bilayer silica. For K on graphene it gave a binding 46% (0.46 eV) stronger, and a height just over 7% lower, than those on graphite, against marks of 25% and 7%. It met our marks on 6 bond lengths in graphene's holes (1.2% off on average; 4 are EXAFS fits of N-doped carbon powders) and on adatoms' sites and magnetism (5 of 6 right, but not Co's site). The search can miss a lower path or minimum. A second one, with other random starts and twice the effort, moved 5 of 58 random cases' barriers by over 0.1 eV: one down by 0.4 eV (53%), and four up by 8 to 14%. Another learned potential led DFT to a barrier over 0.1 eV lower in 2 of 27 (by 4 to 5%), and to such a deeper minimum in 1 of 28 (by 7% of its binding). Cells about twice as large moved 10 barriers by 0.05 eV on average (1.5% of their mean, but 45% of the smallest), and their binding energies by up to 7%, though the cases that depend most on the k-mesh weren't among them. In 4 cases VASP, on the same structures, differed by up to 0.02 eV in the barrier (at most 8%) and up to 0.13 eV in the binding energy (29% of that one)."], "members": [{"member": "O in place of one Te of the upper face", "note": "A trap lies on the path, out of which the atom has to climb about 4.1 eV in r²SCAN+rVV10, more than the barrier from above. On the way from below the atom meets a trap, out of which it has to climb about 2.2 eV in r²SCAN+rVV10, more than the barrier from that side. In r²SCAN+rVV10 the cell's moment is 3 μB at the upper landing and 5 at the top, so the barrier assumes that the spin changes freely on the way. The top is a crossing of two electronic states, and not a smooth saddle. Other functionals would put that crossing elsewhere, so their single points there are probably too low.", "r²SCAN+rVV10": 1.91, "HSE06+rVV10": 1.84, "rev-vdW-DF2": 1.99, "RPBE": 1.78}, {"member": "no defect", "note": "A trap lies on the path, out of which the atom has to climb about 3.9 eV in r²SCAN+rVV10, more than the barrier from above. In r²SCAN+rVV10 the cell's moment is 5 μB at the upper landing and 1 at the top, so the barrier assumes that the spin changes freely on the way. The top is a crossing of two electronic states, and not a smooth saddle. Other functionals would put that crossing elsewhere, so their single points there are probably too low.", "r²SCAN+rVV10": 0.78, "HSE06+rVV10": 0.72, "rev-vdW-DF2": 0.38, "RPBE": 0.66}, {"member": "one Mo vacancy", "note": "A trap lies on the path, out of which the atom has to climb about 7.2 eV in r²SCAN+rVV10, more than the barrier from above. In r²SCAN+rVV10 the opening holds the atom 9.0 eV more tightly than the perfect sheet does, so getting away costs more than passing.", "r²SCAN+rVV10": 0.35, "HSE06+rVV10": 0.13, "rev-vdW-DF2": 0.35, "RPBE": 0.43}, {"member": "one Te vacancy in the upper face", "note": "On the way from below the atom meets a trap, out of which it has to climb about 2.3 eV in r²SCAN+rVV10, more than the barrier from that side. A negative barrier means that those single points put the top's structure under the landing's, so that they show no barrier at that structure. In r²SCAN+rVV10 the cell's moment is 1 μB at the upper landing and 3 at the top, so the barrier assumes that the spin changes freely on the way. In r²SCAN+rVV10 the opening holds the atom 4.0 eV more tightly than the perfect sheet does, so getting away costs more than passing. The top is a crossing of two electronic states, and not a smooth saddle. Other functionals would put that crossing elsewhere, so their single points there are probably too low.", "r²SCAN+rVV10": 3.66, "HSE06+rVV10": 3.34, "rev-vdW-DF2": 4.33, "RPBE": 3.86}, {"member": "two Te vacancies, one in each face and as close as they can be", "note": "In r²SCAN+rVV10 the opening holds the atom 3.6 eV more tightly than the perfect sheet does, so getting away costs more than passing.", "r²SCAN+rVV10": 0.9, "HSE06+rVV10": 0.94, "rev-vdW-DF2": 0.89, "RPBE": 0.9}], "agreement": {"margin": 0.1, "all methods": {"on_each_member's_sign": {"disagree": 0}, "on_each_pair's_order": {"agree": 9, "disagree": 0}}, "HSE06+rVV10 against r²SCAN+rVV10": {"on_each_member's_sign": {"disagree": 0}, "on_each_pair's_order": {"agree": 10, "disagree": 0}, "mean_difference": -0.126, "mean_absolute_difference_as_percent_of_the_mean_size": 9.3, "mean_absolute_difference_in_changes_between_members_as_percent_of_their_mean_size": 11.4}, "rev-vdW-DF2 against r²SCAN+rVV10": {"on_each_member's_sign": {"disagree": 0}, "on_each_pair's_order": {"agree": 9, "disagree": 0}, "mean_difference": 0.068, "mean_absolute_difference_as_percent_of_the_mean_size": 15.3, "mean_absolute_difference_in_changes_between_members_as_percent_of_their_mean_size": 28.8}, "RPBE against r²SCAN+rVV10": {"on_each_member's_sign": {"disagree": 0}, "on_each_pair's_order": {"agree": 10, "disagree": 0}, "mean_difference": 0.006, "mean_absolute_difference_as_percent_of_the_mean_size": 7.0, "mean_absolute_difference_in_changes_between_members_as_percent_of_their_mean_size": 11.1}}}, {"quantity": "the atom's binding energy in the deepest minimum that was found at the opening with the sheet's atoms in their places, from the free atom (positive where it binds), in eV", "methods_and_checks": ["Plane-wave PAW DFT in our DFT code, on a neutral, free-standing sheet. r²SCAN+rVV10 (in TaS₂ and NbS₂, rev-vdW-DF2) relaxed the minima and paths, which the learned potential PET-MAD-S 1.6 proposed, and the other functionals are single points at its structures. The barriers are unchecked, as we found no measured one for a metal's passage through a known opening. Against related measurements, mostly on supported sheets or bulk crystals, r²SCAN+rVV10 missed two of our marks. Taking a top under the free atom's energy plus 0.3 eV as passable, it gave 4 of 5 reported outcomes (3 of them inferred with DFT's help), but not the only one that was blocked, Au at bilayer silica. For K on graphene it gave a binding 46% (0.46 eV) stronger, and a height just over 7% lower, than those on graphite, against marks of 25% and 7%. It met our marks on 6 bond lengths in graphene's holes (1.2% off on average; 4 are EXAFS fits of N-doped carbon powders) and on adatoms' sites and magnetism (5 of 6 right, but not Co's site). The search can miss a lower path or minimum. A second one, with other random starts and twice the effort, moved 5 of 58 random cases' barriers by over 0.1 eV: one down by 0.4 eV (53%), and four up by 8 to 14%. Another learned potential led DFT to a barrier over 0.1 eV lower in 2 of 27 (by 4 to 5%), and to such a deeper minimum in 1 of 28 (by 7% of its binding). Cells about twice as large moved 10 barriers by 0.05 eV on average (1.5% of their mean, but 45% of the smallest), and their binding energies by up to 7%, though the cases that depend most on the k-mesh weren't among them. In 4 cases VASP, on the same structures, differed by up to 0.02 eV in the barrier (at most 8%) and up to 0.13 eV in the binding energy (29% of that one)."], "members": [{"member": "O in place of one Te of the upper face", "note": "In its deepest minimum the guest has opened a bond of the sheet, and pushed one Mo 1.6 Å from its site. That minimum still counts, as each atom keeps at least half of its bonds. The top is a crossing of two electronic states, and not a smooth saddle. Other functionals would put that crossing elsewhere, so their single points there are probably too low.", "r²SCAN+rVV10": 5.33, "HSE06+rVV10": 6.06, "rev-vdW-DF2": 5.68, "RPBE": 4.5}, {"member": "no defect", "note": "In its deepest minimum the guest has taken the site of one Mo, which it has pushed 2.0 Å away. That minimum still counts, as that atom keeps at least half of its bonds. The top is a crossing of two electronic states, and not a smooth saddle. Other functionals would put that crossing elsewhere, so their single points there are probably too low.", "r²SCAN+rVV10": 5.23, "HSE06+rVV10": 5.92, "rev-vdW-DF2": 5.65, "RPBE": 4.53}, {"member": "one Mo vacancy", "r²SCAN+rVV10": 11.14, "HSE06+rVV10": 11.49, "rev-vdW-DF2": 11.52, "RPBE": 10.5}, {"member": "one Te vacancy in the upper face", "note": "The top is a crossing of two electronic states, and not a smooth saddle. Other functionals would put that crossing elsewhere, so their single points there are probably too low.", "r²SCAN+rVV10": 6.13, "HSE06+rVV10": 6.57, "rev-vdW-DF2": 6.5, "RPBE": 5.44}, {"member": "two Te vacancies, one in each face and as close as they can be", "r²SCAN+rVV10": 5.81, "HSE06+rVV10": 6.22, "rev-vdW-DF2": 6.28, "RPBE": 5.26}], "agreement": {"margin": 0.1, "all methods": {"on_each_member's_sign": {"disagree": 0}, "on_each_pair's_order": {"agree": 9, "disagree": 0}}, "HSE06+rVV10 against r²SCAN+rVV10": {"on_each_member's_sign": {"disagree": 0}, "on_each_pair's_order": {"agree": 9, "disagree": 0}, "mean_difference": 0.524, "mean_absolute_difference_as_percent_of_the_mean_size": 7.8, "mean_absolute_difference_in_changes_between_members_as_percent_of_their_mean_size": 8.2}, "rev-vdW-DF2 against r²SCAN+rVV10": {"on_each_member's_sign": {"disagree": 0}, "on_each_pair's_order": {"agree": 9, "disagree": 0}, "mean_difference": 0.398, "mean_absolute_difference_as_percent_of_the_mean_size": 5.9, "mean_absolute_difference_in_changes_between_members_as_percent_of_their_mean_size": 2.3}, "RPBE against r²SCAN+rVV10": {"on_each_member's_sign": {"disagree": 0}, "on_each_pair's_order": {"agree": 9, "disagree": 0}, "mean_difference": -0.682, "mean_absolute_difference_as_percent_of_the_mean_size": 10.1, "mean_absolute_difference_in_changes_between_members_as_percent_of_their_mean_size": 4.9}}}]}